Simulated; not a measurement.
{"formula": "Fr2PCl7", "space_group": "Fm-3m", "property": "electric field gradients and quadrupole couplings", "method": {"name": "r²SCAN+rVV10", "program": "dft", "known_error": "In our tests on 74 crystals, 83 quadrupole couplings of various elements lay typically 10% from the measured ones, and within 25% four times in five, though small ones can be far off."}, "notes": ["The gradients are for atoms at rest. Vzz is the tensor's principal value of largest size. A coupling is the size of eQVzz/h, for the isotope's tabulated quadrupole moment Q (Stone, IAEA, INDC(NDS)-0833, 2021). A site's number counts its element's sites in the structure's order.", "The values leave out spin–orbit coupling.", "The remaining notes are on the crystal's structure and ground state.", "Nearly all the compounds of Fr from which the hull is built are copies of like elements' compounds, so a missing competing phase is likelier than usual.", "The gap of a halide in r²SCAN+rVV10 is typically 25 to 35% too narrow, by our tests."], "values": {"sites": {"Fr": {"Vzz_1e21_V_per_m2": 0.0}, "P": {"Vzz_1e21_V_per_m2": 0.0}, "Cl1": {"Vzz_1e21_V_per_m2": 0.0}, "Cl2": {"Vzz_1e21_V_per_m2": 27.5, "asymmetry": 0.0, "Vzz_axis": "along ⟨100⟩ (towards a neighbouring P)", "isotope": "35Cl", "quadrupole_coupling_size_MHz": 54.2, "highest_NQR_line_MHz": 27.1}}}, "structure": {"cell": {"a": 10.503}, "sites": [["Fr", "8c", 0.25, 0.25, 0.25], ["P", "4a", 0, 0, 0], ["Cl", "4b", 0.5, 0.5, 0.5], ["Cl", "24e", 0.2088, 0, 0]], "relaxed_in": "r²SCAN+rVV10", "starting_structure": "a guess, made by putting other elements into another crystal's structure, with its cell estimated from like compounds, by learned potentials and a fit to DFT's volumes"}, "ground_state": {"method": "r²SCAN+rVV10", "program": "dft", "energy_above_hull_meV_per_atom": 25, "magnetic_order": "none"}, "notes_on_the_results": {"notes": ["By Löwdin's projections, Cl2's p orbital along the axis of Vzz holds 1.44 electrons, and the two across it 1.95 each on average. These counts move charge from anions to cations, so they compare only between sites with like neighbours, and to about 0.03 electron. In our tests such counts followed large changes of a gradient, but not always those of about 10%."]}, "run_times": {"this_property": ["r²SCAN+rVV10 single point with electric field gradients (10 atoms, 5×5×5 k-mesh): 17 s on 4 vCPUs (Intel Xeon).", "r²SCAN+rVV10 single point (10 atoms, 5×5×5 k-mesh): 24 s on 4 vCPUs (Intel Xeon).", "Together these used 2.7 vCPU-minutes."]}}